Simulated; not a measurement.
{"formula": "AlSCl", "space_group": "C2/m", "property": "effective masses", "method": {"name": "r²SCAN+rVV10 without spin–orbit coupling or phonons, as the bare bands' conductivity masses, averaged over each edge's carriers at 300 K", "program": "The DFT code and BoltzTraP2 26.3.1", "known_error": "In our tests against HSE06 with spin–orbit coupling, r²SCAN's mean masses were 8% off for the electrons of 12 semiconductors and 13% off for the holes of nine, which were mostly too light."}, "notes": ["A carrier's mass is the harmonic mean over directions.", "The distance to the next band is the least at one k-point, among the states within 0.1 eV of the edge.", "Coordinates of k are in the reciprocal axes of the conventional cell.", "The remaining notes are on the crystal's structure and ground state.", "The gap in r²SCAN+rVV10 is typically 20 to 30% too narrow, by our tests."], "structure": {"cell": {"a": 13.65, "b": 3.652, "c": 6.458, "beta": 118.11}, "sites": [["Al", "4i", 0.173, 0, 0.0444], ["S", "4i", 0.3645, 0, 0.1934], ["Cl", "4i", 0.1165, 0, 0.2957]], "relaxed_in": "r²SCAN+rVV10", "starting_structure": "a calculated one from the Open Quantum Materials Database"}, "values": {"electron_mass_mₑ": 0.53, "electron_masses_by_direction_mₑ": {"along b": 0.2, "at 10° from the normal to the ab plane": 1.9, "at 10° from a": 10}, "electron_density_of_states_mass_mₑ": 1.8, "effective_density_of_conduction_states_at_300_K_per_cm3": 6.2e+19, "conduction_bottom_at": "zone-boundary point k = (1, 0, 0)", "distance_to_the_next_conduction_band_eV": 0.62, "hole_mass_mₑ": 1.7, "hole_masses_by_direction_mₑ": {"at 23° from [101]": 0.92, "along b": 2.1, "at 20° from [10−1]": 4.5}, "hole_density_of_states_mass_mₑ": 3.1, "effective_density_of_valence_states_at_300_K_per_cm3": 1.4e+20, "valence_top_at": "near k = (0, 0.13, 0)", "distance_to_the_next_valence_band_eV": 0.25}, "ground_state": {"method": "r²SCAN+rVV10", "program": "dft", "energy_above_hull_meV_per_atom": 20, "magnetic_order": "none"}, "run_times": {"this_property": ["r²SCAN+rVV10 single point with band energies, 2 runs (6 atoms, 64 k-points): 6 s (bands at 1 k-point) and 10 s (bands at 112 k-points) on 4 vCPUs (Intel Xeon).", "r²SCAN+rVV10 single point with band energies, 4 runs (6 atoms, 64 k-points): from 3 s (bands at 253 k-points) to 7 s (bands at 320 k-points) on 16 vCPUs, summing to 21 s.", "BoltzTraP2, band interpolation and Boltzmann transport (6 atoms, 3 bands, 612 irreducible k-points): 7 s on 4 vCPUs (AMD EPYC).", "Together these used 7.1 vCPU-minutes."]}}